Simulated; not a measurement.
{"formula": "C32H22F2N6NiS4", "space_group": "P-1", "property": "refractive index and optical absorption", "method": {"name": "r²SCAN+rVV10 by independent particles, moved to HSE06's gap, without excitons, local fields, phonons or spin–orbit coupling", "program": "dft"}, "notes": ["The onsets rest on HSE06's gap, which is too narrow in such crystals, and leave out excitons, which lower a real edge and so take back much of that error, or reverse it. In our two tests, that gap lay 0.3 and 0.4 eV above the measured edge of absorption.", "Coordinates of k are in the reciprocal axes of the conventional cell."], "caution": "Some of these results are doubtful; see the notes after them.", "values": {"refractive_index_at_long_wavelengths": 1.89, "electronic_permittivity": 3.59, "refractive_index_at_589_nm": 1.99, "refractive_index_at_589_nm_by_polarisation": {"at 13° from a": 1.76, "at 49° from b": 1.97, "at 36° from c": 2.21}, "birefringence_at_long_wavelengths": 0.357, "birefringence_at_589_nm": 0.449, "abbe_number": null, "onset_of_direct_absorption_at_1_per_μm_eV": 2.72, "onset_above_band_gap_eV": 0.03, "onset_of_direct_absorption_at_10_per_μm_eV": 2.91, "direct_absorption_at_589_nm_per_μm": 0, "efficiency_of_an_ideal_solar_cell_0.5_μm_thick_by_direct_absorption_percent": 7.1}, "structure": {"cell": {"a": 6.839, "b": 8.848, "c": 13.006, "alpha": 72.15, "beta": 76.33, "gamma": 84.18}, "sites": [["Ni", "1a", 0, 0, 0], ["C", "2i", 0.0133, 0.7332, 0.4405], ["C", "2i", 0.0363, 0.4268, 0.7053], ["C", "2i", 0.1462, 0.6411, 0.2807], ["C", "2i", 0.1697, 0.335, 0.5438], ["C", "2i", 0.1894, 0.4147, 0.6171], ["C", "2i", 0.1723, 0.7211, 0.3532], ["C", "2i", 0.1875, 0.8283, 0.8654], ["C", "2i", 0.2288, 0.2356, 0.2696], ["C", "2i", 0.2655, 0.7364, 0.7933], ["C", "2i", 0.2594, 0.2823, 0.1548], ["C", "2i", 0.2699, 0.0805, 0.3253], ["C", "2i", 0.2857, 0.8057, 0.6787], ["C", "2i", 0.3299, 0.577, 0.8321], ["C", "2i", 0.33, 0.1707, 0.0983], ["C", "2i", 0.3669, 0.0163, 0.1577], ["C", "2i", 0.3652, 0.8048, 0.3308], ["N", "2i", 0.2978, 0.8663, 0.5846], ["N", "2i", 0.3385, 0.9746, 0.2686], ["N", "2i", 0.3863, 0.4459, 0.8622], ["H", "2i", 0.0347, 0.7954, 0.4969], ["H", "2i", 0.0611, 0.4863, 0.7622], ["H", "2i", 0.1753, 0.3192, 0.3164], ["H", "2i", 0.2305, 0.4044, 0.109], ["H", "2i", 0.2695, 0.6316, 0.2127], ["H", "2i", 0.2956, 0.3281, 0.4766], ["H", "2i", 0.255, 0.0358, 0.4141], ["H", "2i", 0.354, 0.2043, 0.0092], ["H", "2i", 0.4079, 0.8034, 0.4067], ["H", "2i", 0.4185, 0.922, 0.12], ["H", "2i", 0.488, 0.755, 0.2795], ["S", "2i", 0.1275, 0.0272, 0.8243], ["S", "2i", 0.1294, 0.7601, 0.0067], ["F", "2i", 0.365, 0.4838, 0.602]], "relaxed_in": "r²SCAN+rVV10", "starting_structure": "a measured one from the Crystallography Open Database"}, "ground_state": {"method": "r²SCAN+rVV10", "program": "dft", "energy_above_hull_meV_per_atom": 310, "magnetic_order": "none"}, "notes_on_the_results": {"notes": ["The shift to HSE06's gap, of 1.31 eV, is probably set by d or f levels. It would then be false for the other transitions, and this spectrum far from the real one.", "Every transition is moved up by 1.31 eV, which makes the least direct gap 2.72 eV, as in HSE06. The band gap in HSE06 is 2.69 eV, and without phonons nothing is absorbed between the two.", "The transition across r²SCAN+rVV10's least direct gap, at the zone-boundary point k = (0, 0, 0.5), is weak: its Kane energy 2|p|²/m is 0.02 eV, as a mean over polarisations. The first transition at that point whose mean Kane energy is 1 eV or more lies 2.05 eV higher.", "Some polarisation reaches 1 per μm at 2.72 eV, and each has done so by 3.08 eV. But they don't all reach it at once until 4.01 eV.", "Up to 10 eV, the mean ε₂, smoothed by 0.1 eV, has 5 peaks, of which the lowest in energy and the most prominent are 1.4 at 3.0 eV, 1.6 at 3.4 eV, 3.6 at 4.8 eV and 5.5 at 6.9 eV.", "The mean index rises by 0.1176 from 656 to 486 nm, for an Abbe number of 8.4, which doesn't count, since the crystal absorbs at or near those wavelengths.", "Sunlight (AM1.5G) offers 4.1 mA/cm² above the band gap of 2.69 eV, of which a film 500 nm thick on a mirror, with no reflection at its front, absorbs 3.2. With only the radiative loss of a perfect absorber with that gap, a film's efficiency would be 7.1%.", "If this gap lies between the filled and the empty d levels of Ni, HSE06 may overstate it, since in pyrite it sets such levels over 1 eV farther apart than GW does (Zhang and Jiang, 2021, Front. Chem. 9, 747972). The onsets would then be too high, and the index too low.", "The remaining notes are on the crystal's structure and ground state.", "Its volume ends 6% smaller than in the measured structure from which it began. The calculation leaves out thermal and zero-point expansion.", "In our tests on crystals of molecules, so narrow a gap in r²SCAN+rVV10 was typically 40 to 50% narrower than HSE06's."], "on_the_method": {"known_error": "In our test on pyrite, in which so large a shift was set by d levels, this method put the edge of absorption over 1 eV too high."}}, "run_times": {"this_property": ["HSE06 single point with band energies (67 atoms, 12 k-points, bands at 6 k-points): 61 s on 32 vCPUs (Intel Xeon).", "r²SCAN+rVV10 single point with independent-particle optics (67 atoms, 24 k-points, 293 bands, k·p interpolation between the k-points): 59 s on 16 vCPUs (AMD EPYC).", "r²SCAN+rVV10 single point with independent-particle optics (67 atoms, 24 k-points, 1 k-point for the optics, 86 empty bands): 50 s on 16 vCPUs (AMD EPYC).", "Together these used 62 vCPU-minutes."]}}